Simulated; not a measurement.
{"material": "amorphous SiO₂/largely crystalline HfO₂ with an oxide layer of 75% Rb and 25% Y", "family": "dipole layers between amorphous silica and largely crystalline hafnia", "design": {"dopant": "Rb", "codopant": "Y", "share": 25}, "added_cations_1e14_per_cm2": {"Rb": 5.44, "Y": 1.81}, "method": "Learned potentials made this structure. NEP89 quenched the two films, and PET-MAD relaxed them, and then, with every mass set to 25 u, melted the middle of the stack at 5000 K, held it at 3200 K for 4.5 ps, cooled it to 1400 K in 9 ps and then to 100 K, and relaxed it. r²SCAN at 500 eV (PAW, Γ point, dipole correction) then relaxed it for up to 12 steps, towards 0.12 eV/Å. Atoms tagged 0 stayed where the potentials put them, and those tagged 2 moved as one body. The undoped stacks' and crystalline oxides' values were calculated beforehand in the DFT code, with the same PAW files. A threshold shift is the vacuum step of a blank, which is the same stack with a layer of HfO₂, less this stack's.", "check_against_measurements": "This method missed its check: for six elements, differences between mean shifts were 0.32 V off, where 0.25 was allowed and predicting no change gives 0.44. That supports a large change's direction, and not its size. The other quantities are unchecked. No measured shift was compared for Rb. Measured with Y alone, in other stacks: −0.14 V for 0.1 nm of its oxide, and −0.22 V for 0.7 nm (Zheng et al., IEEE Transactions on Electron Devices, 2022).", "limits": "There is no silicon channel, gate metal or fixed charge, and the layer was put at the interface by hand. The potentials have no explicit long-range electrostatics. PET-MAD's energies favour large dipoles more than r²SCAN's do, so it probably exaggerates differences between layers. The slab's free faces can set its gap. The melt's height is fixed by an assumed volume for each oxide, which the added thickness mostly repeats.", "note": "This is one small glass. Its step scatters from glass to glass by 0.6 to 1.2 V, depending on the layer, so only the mean of many is a prediction. A state's shares are as the DFT code divides it among the atoms, and another division would give other shares.", "zero_of_the_shifts": "The blank only adds HfO₂ to HfO₂, which should shift nothing, yet its vacuum step lies 0.26 ± 0.05 V from that of the stack with no layer, for an unknown cause. So the zero of these shifts is unsure by about that much, and those from the blank were mostly more negative than the measured ones.", "threshold_shift_of_all_cells_V": {"mean": -1.668, "standard_error": 0.107, "cells": 122, "mean_from_the_stack_with_no_layer": -1.406}, "r2SCAN": {"vacuum_step_hafnia_less_silica_eV": 2.151, "slab_gap_eV": 1.384, "highest_filled_state_shares": {"Si": 0.0, "O": 0.93, "Hf": 0.05, "Y": 0.01, "Rb": 0.01}, "lowest_empty_state_shares": {"Si": 0.39, "O": 0.6, "Hf": 0.0, "Y": 0.0, "Rb": 0.01}, "threshold_shift_V": -2.772, "largest_force_left_eV_per_angstrom": 0.112, "dopants": {"Rb": {"effective_coordination_number": 6.37, "oxygen_bond_angstrom": 2.894, "share_of_its_oxygens_on_Si": 0.68, "share_of_its_oxygens_on_Hf": 0.41}, "Y": {"effective_coordination_number": 5.86, "oxygen_bond_angstrom": 2.293, "share_of_its_oxygens_on_Si": 0.33, "share_of_its_oxygens_on_Hf": 0.75}}, "Si_O_Si_bridges": 45, "oxygens_on_one_Si": 7, "O_O_bonds": 0}, "structure_from_the_learned_potentials": {"cell_angstrom": [10.5, 10.5, 30.0], "elements": "Si O O Si Si O O O O Si O O O Si O Si O Si O O O O Si O Si Si Si Si O O Si O O O Si Si Si Si O O O O Si O O O Si O O O O O O O O Si O O O O O O O O O Si O Si O Si O Si O O O Hf O O Hf O Hf Hf Hf O O Hf Hf O Hf O O O Hf O Hf O O O O O Hf Hf O O Hf O Hf O O O O O O Hf Hf O O Hf O O O O O Hf O Hf O O O Hf O Hf O O O Hf Hf O O Hf O O O O Y O Rb Rb O Rb O Rb O Rb O Y O Rb", "tags": "01111010111010101101110001110011001101001000010100111111110111100010000121221121212121122221121111212221221111211112212212112222221221121211212111111111111111", "positions_angstrom": [[6.169, 8.598, 8.837], [9.738, 9.144, 12.574], [9.701, 3.124, 10.108], [10.13, 9.939, 11.192], [8.43, 5.415, 13.278], [3.147, 6.063, 7.078], [2.893, 5.655, 11.558], [7.966, 6.501, 6.335], [5.689, 8.2, 10.315], [7.31, 5.75, 15.958], [8.037, 4.894, 14.751], [3.481, 0.656, 8.498], [7.111, 5.79, 12.501], [1.668, 5.991, 7.768], [4.192, 8.068, 14.858], [1.436, 3.488, 6.469], [1.044, 0.127, 11.619], [1.543, 1.3, 12.633], [7.749, 8.847, 9.029], [10.35, 0.989, 16.08], [5.036, 1.351, 10.504], [1.106, 7.448, 11.827], [9.06, 3.06, 6.815], [9.16, 4.525, 7.459], [2.323, 1.757, 8.686], [10.316, 3.745, 11.483], [6.458, 7.095, 11.469], [1.594, 6.254, 10.835], [2.502, 4.258, 5.456], [5.231, 5.897, 5.678], [8.821, 7.904, 9.694], [9.135, 4.126, 12.508], [0.892, 1.212, 9.207], [1.892, 6.64, 9.248], [5.312, 7.182, 14.143], [1.443, 1.081, 15.784], [6.396, 6.218, 6.822], [0.1, 7.821, 13.123], [6.425, 4.864, 7.759], [9.197, 1.808, 7.848], [9.566, 6.575, 13.349], [5.918, 7.503, 7.678], [6.14, 3.351, 7.182], [2.119, 2.193, 7.133], [5.834, 2.175, 8.252], [2.915, 2.775, 9.842], [3.899, 4.96, 6.106], [0.933, 8.0, 14.464], [10.445, 3.09, 5.874], [4.702, 3.563, 6.433], [4.615, 5.772, 13.549], [3.102, 1.51, 12.215], [0.503, 5.078, 10.934], [0.776, 2.706, 12.279], [5.876, 7.935, 12.784], [3.881, 2.361, 11.105], [4.53, 3.637, 11.835], [9.256, 0.644, 10.452], [7.493, 2.953, 6.3], [5.365, 5.921, 10.941], [8.036, 7.269, 10.941], [10.141, 8.77, 10.06], [1.537, 0.793, 14.126], [9.209, 6.753, 8.666], [0.376, 6.528, 6.848], [5.028, 0.92, 8.916], [5.997, 5.09, 16.626], [9.854, 1.72, 9.331], [5.696, 10.062, 8.416], [9.309, 6.097, 7.218], [1.32, 4.409, 7.829], [4.382, 5.262, 12.027], [7.374, 10.114, 22.726], [6.605, 7.048, 15.162], [2.12, 2.379, 24.492], [5.624, 3.75, 23.016], [2.642, 6.501, 20.26], [9.395, 6.688, 19.842], [3.876, 6.334, 24.119], [1.95, 0.94, 20.724], [2.124, 3.749, 23.019], [4.576, 6.044, 17.7], [9.123, 9.001, 23.019], [6.008, 1.34, 20.021], [5.627, 5.189, 24.543], [7.426, 10.252, 19.784], [0.1, 1.886, 20.554], [7.372, 7.589, 22.535], [0.376, 6.336, 24.119], [0.371, 7.588, 22.535], [9.124, 7.63, 24.492], [5.796, 8.895, 20.934], [9.248, 4.913, 18.524], [5.626, 10.439, 24.542], [9.434, 1.861, 17.676], [2.091, 2.532, 16.025], [7.479, 5.17, 19.739], [9.224, 3.619, 20.991], [2.121, 7.629, 24.494], [1.153, 8.459, 18.201], [2.123, 9.0, 23.02], [7.376, 6.335, 24.118], [3.869, 7.588, 22.536], [3.966, 7.975, 18.018], [0.374, 1.086, 24.117], [0.374, 10.113, 22.729], [1.977, 10.312, 18.888], [2.431, 3.636, 20.882], [7.156, 8.418, 18.774], [7.939, 3.128, 18.397], [0.37, 2.337, 22.533], [5.206, 6.499, 19.822], [2.049, 8.867, 20.618], [7.372, 3.058, 20.321], [7.464, 7.212, 20.293], [9.124, 10.439, 24.542], [3.867, 2.337, 22.533], [3.874, 4.98, 20.542], [0.376, 4.865, 22.729], [2.125, 10.438, 24.543], [9.931, 3.72, 16.867], [5.621, 2.38, 24.488], [3.94, 4.417, 18.619], [4.035, 8.239, 20.122], [2.127, 5.187, 24.544], [3.874, 1.086, 24.117], [9.121, 2.38, 24.488], [3.874, 4.864, 22.729], [5.622, 7.63, 24.491], [9.124, 3.751, 23.017], [7.91, 0.445, 17.898], [7.375, 1.087, 24.115], [3.873, 10.113, 22.729], [8.688, 1.262, 20.377], [3.029, 1.913, 18.625], [5.623, 9.001, 23.018], [3.877, 1.626, 20.373], [7.37, 2.34, 22.532], [5.432, 3.674, 20.935], [0.813, 7.25, 19.776], [9.125, 5.189, 24.542], [8.688, 8.991, 20.858], [7.375, 4.866, 22.727], [2.948, 5.877, 16.599], [1.884, 3.802, 17.841], [2.23, 10.371, 16.609], [3.542, 9.146, 12.042], [0.857, 4.696, 14.774], [0.157, 3.1, 19.032], [5.693, 9.637, 16.731], [0.17, 0.612, 18.818], [5.472, 2.457, 17.116], [3.971, 10.21, 19.501], [7.044, 3.775, 10.46], [0.726, 5.661, 18.498], [2.38, 8.025, 16.246], [8.412, 6.12, 17.045], [9.232, 8.795, 16.716]]}, "structure_after_r2SCAN": {"cell_angstrom": [10.5, 10.5, 30.0], "elements": "Si O O Si Si O O O O Si O O O Si O Si O Si O O O O Si O Si Si Si Si O O Si O O O Si Si Si Si O O O O Si O O O Si O O O O O O O O Si O O O O O O O O O Si O Si O Si O Si O O O Hf O O Hf O Hf Hf Hf O O Hf Hf O Hf O O O Hf O Hf O O O O O Hf Hf O O Hf O Hf O O O O O O Hf Hf O O Hf O O O O O Hf O Hf O O O Hf O Hf O O O Hf Hf O O Hf O O O O Y O Rb Rb O Rb O Rb O Rb O Y O Rb", "tags": "01111010111010101101110001110011001101001000010100111111110111100010000121221121212121122221121111212221221111211112212212112222221221121211212111111111111111", "positions_angstrom": [[6.169, 8.598, 8.837], [9.678, 9.138, 12.51], [9.692, 3.131, 10.075], [10.115, 9.929, 11.154], [8.406, 5.396, 13.239], [3.147, 6.063, 7.078], [2.9, 5.705, 11.559], [7.966, 6.501, 6.335], [5.677, 8.18, 10.295], [7.283, 5.711, 15.902], [7.982, 4.838, 14.678], [3.481, 0.656, 8.498], [7.11, 5.734, 12.402], [1.668, 5.991, 7.768], [4.181, 8.042, 14.787], [1.436, 3.488, 6.469], [1.038, 0.097, 11.544], [1.519, 1.257, 12.586], [7.749, 8.847, 9.029], [10.254, 0.928, 15.92], [5.038, 1.374, 10.491], [1.036, 7.448, 11.773], [9.06, 3.06, 6.815], [9.16, 4.525, 7.459], [2.323, 1.757, 8.686], [10.32, 3.734, 11.46], [6.451, 7.06, 11.438], [1.586, 6.254, 10.837], [2.502, 4.258, 5.456], [5.231, 5.897, 5.678], [8.822, 7.907, 9.693], [9.136, 4.12, 12.462], [0.892, 1.212, 9.207], [1.892, 6.64, 9.248], [5.324, 7.164, 14.12], [1.352, 1.015, 15.693], [6.396, 6.218, 6.822], [0.04, 7.82, 13.083], [6.425, 4.864, 7.759], [9.197, 1.808, 7.848], [9.516, 6.573, 13.297], [5.918, 7.503, 7.678], [6.14, 3.351, 7.182], [2.119, 2.193, 7.133], [5.834, 2.175, 8.252], [2.926, 2.797, 9.805], [3.899, 4.96, 6.106], [0.902, 8.017, 14.386], [10.445, 3.09, 5.874], [4.702, 3.563, 6.433], [4.658, 5.742, 13.514], [3.076, 1.482, 12.159], [0.544, 5.037, 10.9], [0.759, 2.659, 12.222], [5.876, 7.898, 12.741], [3.862, 2.362, 11.091], [4.494, 3.638, 11.82], [9.234, 0.642, 10.424], [7.493, 2.953, 6.3], [5.357, 5.89, 10.876], [8.028, 7.276, 10.921], [10.142, 8.788, 9.994], [1.518, 0.671, 14.038], [9.209, 6.753, 8.666], [0.376, 6.528, 6.848], [5.028, 0.92, 8.916], [5.925, 5.076, 16.482], [9.854, 1.72, 9.331], [5.696, 10.062, 8.416], [9.309, 6.097, 7.218], [1.32, 4.409, 7.829], [4.383, 5.27, 12.001], [7.262, 10.089, 22.55], [6.649, 7.034, 15.077], [2.008, 2.353, 24.316], [5.512, 3.725, 22.84], [2.56, 6.465, 20.126], [9.282, 6.626, 19.723], [3.764, 6.308, 23.943], [1.82, 0.886, 20.575], [2.012, 3.723, 22.843], [4.493, 5.998, 17.578], [9.011, 8.975, 22.843], [5.875, 1.294, 19.853], [5.514, 5.163, 24.367], [7.285, 10.183, 19.64], [-0.049, 1.783, 20.424], [7.26, 7.563, 22.359], [0.264, 6.31, 23.943], [0.259, 7.562, 22.359], [9.012, 7.604, 24.316], [5.702, 8.868, 20.759], [9.189, 4.804, 18.495], [5.513, 10.413, 24.366], [9.312, 1.787, 17.543], [1.993, 2.471, 15.884], [7.349, 5.108, 19.586], [9.122, 3.588, 20.782], [2.009, 7.603, 24.318], [1.076, 8.357, 18.104], [2.011, 8.974, 22.844], [7.263, 6.31, 23.942], [3.756, 7.562, 22.36], [3.88, 7.918, 17.884], [0.262, 1.06, 23.941], [0.262, 10.088, 22.553], [1.851, 10.257, 18.781], [2.336, 3.584, 20.686], [7.032, 8.346, 18.605], [7.843, 3.071, 18.25], [0.258, 2.312, 22.357], [5.104, 6.456, 19.686], [1.93, 8.818, 20.51], [7.235, 3.004, 20.167], [7.344, 7.146, 20.138], [9.012, 10.413, 24.366], [3.755, 2.312, 22.357], [3.773, 4.932, 20.389], [0.263, 4.839, 22.553], [2.012, 10.412, 24.367], [9.864, 3.659, 16.76], [5.509, 2.355, 24.312], [3.859, 4.368, 18.463], [3.925, 8.194, 20.004], [2.014, 5.162, 24.368], [3.762, 1.061, 23.941], [9.009, 2.355, 24.312], [3.762, 4.838, 22.553], [5.509, 7.604, 24.314], [9.012, 3.726, 22.841], [7.776, 0.392, 17.737], [7.262, 1.061, 23.939], [3.761, 10.088, 22.553], [8.534, 1.21, 20.211], [2.909, 1.844, 18.483], [5.511, 8.976, 22.842], [3.756, 1.578, 20.242], [7.257, 2.314, 22.356], [5.316, 3.625, 20.767], [0.705, 7.181, 19.716], [9.013, 5.163, 24.366], [8.575, 8.95, 20.676], [7.263, 4.84, 22.551], [2.88, 5.844, 16.452], [1.787, 3.704, 17.768], [2.124, 10.31, 16.517], [3.469, 9.105, 12.261], [0.761, 4.701, 14.806], [0.05, 2.971, 18.89], [5.561, 9.653, 16.652], [0.021, 0.497, 18.674], [5.372, 2.427, 17.002], [3.842, 10.146, 19.369], [7.028, 3.668, 10.558], [0.658, 5.554, 18.478], [2.3, 7.966, 16.228], [8.391, 6.048, 16.975], [9.148, 8.724, 16.735]]}, "run_times": ["melt and quench of 2 cells with the learned potential PET-MAD, 64 runs (158 atoms): 3,027 to 5,849 s each on 4 vCPUs (AMD EPYC).", "r²SCAN relaxation, 123 runs (158 atoms): 144 to 1,060 s each on 16 vCPUs (AMD EPYC, Intel Xeon).", "HSE06 single point, 4 runs (158 atoms): 428 to 952 s each on 16 vCPUs (AMD EPYC, Intel Xeon)."]}